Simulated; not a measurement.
{"formula": "BaYb6Si7O24", "space_group": "P2_1/m", "property": "electric field gradients and quadrupole couplings", "method": {"name": "r²SCAN", "program": "dft", "known_error": "In our tests on 74 crystals, none a known magnet or with a U, 83 quadrupole couplings lay typically 10% from the measured ones, but small ones can be far off, and in four salts with nearly degenerate d orbitals Fe's Mössbauer splittings were mostly 1.6 to 3 times too large."}, "notes": ["The gradients are for atoms at rest. Vzz is the tensor's principal value of largest size. A coupling is the size of eQVzz/h, for the isotope's tabulated quadrupole moment Q (Stone, IAEA, INDC(NDS)-0833, 2021). A site's number counts its element's sites in the structure's order.", "Spin–orbit coupling is left out, which can move the gradients at and beside Yb. In our tests it moved some heavy elements' by next to nothing, and Bi's in Bi₂Se₃ by over half.", "The gradients are those of the magnetic state, whose order, uneven filling of the orbitals or slight distortion can give a site a gradient or an asymmetry that the structure's symmetry forbids. Where it makes a site's atoms differ, the largest is given. An NQR line leaves out the hyperfine field of that order, which would split it.", "The remaining notes are on the crystal's structure and ground state.", "r²SCAN binds trivalent Yb too weakly, by about 0.6 eV for each Yb atom beyond its usual error, and divalent YbCl₂ by 0.4, in our tests against measurement. It also puts Yb's filled 4f levels too high, which narrows the gap of a compound of divalent Yb or closes it.", "Beside the open 4f shell of trivalent Ce, Eu or Yb, the gap in r²SCAN usually opens at the 4f levels, and was 4 to 8 times too narrow in our tests on five oxides.", "With spin–orbit coupling a gap in r²SCAN is usually too narrow, so it needn't be nearer the real one than the gap without.", "r²SCAN can choose the wrong magnetic order, or give one to a crystal that really has none."], "caution": "Some of these results are doubtful; see the notes after them.", "structure": {"cell": {"a": 5.524, "b": 27.309, "c": 6.818, "beta": 107.06}, "sites": [["Ba", "2e", 0.2194, 0.25, 0.1024], ["Yb", "4f", 0.281, 0.0985, 0.4101], ["Yb", "4f", 0.3203, 0.5428, 0.8185], ["Yb", "4f", 0.3785, 0.6844, 0.2302], ["Si", "2e", 0.0414, 0.25, 0.5735], ["Si", "4f", 0.1775, 0.1126, 0.8871], ["Si", "4f", 0.2218, 0.5258, 0.2985], ["Si", "4f", 0.2519, 0.6675, 0.7022], ["O", "2e", 0.3349, 0.25, 0.7122], ["O", "2e", 0.8441, 0.25, 0.7092], ["O", "4f", -0.0047, 0.2023, 0.4211], ["O", "4f", 0.0057, 0.0646, 0.7964], ["O", "4f", 0.0077, 0.1596, 0.9001], ["O", "4f", 0.0839, 0.0255, 0.3244], ["O", "4f", 0.1212, 0.6154, 0.7234], ["O", "4f", 0.3484, 0.1236, 0.7316], ["O", "4f", 0.3598, 0.0958, 0.111], ["O", "4f", 0.3869, 0.6943, 0.9164], ["O", "4f", 0.3897, 0.5188, 0.1398], ["O", "4f", 0.3927, 0.5477, 0.5163], ["O", "4f", 0.4445, 0.6643, 0.5605]], "relaxed_in": "r²SCAN", "starting_structure": "a measured one from the Crystallography Open Database"}, "values": {"sites": {"Ba": {"Vzz_1e21_V_per_m2": 7.97, "asymmetry": 0.07, "isotope": "137Ba", "quadrupole_coupling_size_MHz": 45.5, "highest_NQR_line_MHz": 22.8}, "Yb1": {"Vzz_1e21_V_per_m2": null}, "Yb2": {"Vzz_1e21_V_per_m2": null}, "Yb3": {"Vzz_1e21_V_per_m2": null}, "Si1": {"Vzz_1e21_V_per_m2": 1.7, "asymmetry": 0.86}, "Si2": {"Vzz_1e21_V_per_m2": 2.14, "asymmetry": 0.87}, "Si3": {"Vzz_1e21_V_per_m2": 1.89, "asymmetry": 0.29}, "Si4": {"Vzz_1e21_V_per_m2": 3.34, "asymmetry": 0.41}, "O1": {"Vzz_1e21_V_per_m2": 4.8, "asymmetry": 0.13, "Vzz_axis": "towards a neighbouring Si", "isotope": "17O", "quadrupole_coupling_size_MHz": 2.97, "highest_NQR_line_MHz": 0.889}, "O2": {"Vzz_1e21_V_per_m2": 5.36, "asymmetry": 0.03, "Vzz_axis": "towards a neighbouring Si", "isotope": "17O", "quadrupole_coupling_size_MHz": 3.32, "highest_NQR_line_MHz": 0.995}, "O3": {"Vzz_1e21_V_per_m2": 7.71, "asymmetry": 0.47, "Vzz_axis": "at 22° to its shortest bond (to Si)", "isotope": "17O", "quadrupole_coupling_size_MHz": 4.77, "highest_NQR_line_MHz": 1.38}, "O4": {"Vzz_1e21_V_per_m2": 8.94, "asymmetry": 0.12, "Vzz_axis": "towards a neighbouring Si", "isotope": "17O", "quadrupole_coupling_size_MHz": 5.53, "highest_NQR_line_MHz": 1.65}, "O5": {"Vzz_1e21_V_per_m2": 4.89, "asymmetry": 0.54, "Vzz_axis": "towards a neighbouring Si", "isotope": "17O", "quadrupole_coupling_size_MHz": 3.03, "highest_NQR_line_MHz": 0.865}, "O6": {"Vzz_1e21_V_per_m2": 4.6, "asymmetry": 0.35, "Vzz_axis": "towards a neighbouring Si", "isotope": "17O", "quadrupole_coupling_size_MHz": 2.85, "highest_NQR_line_MHz": 0.835}, "O7": {"Vzz_1e21_V_per_m2": 4.72, "asymmetry": 0.27, "Vzz_axis": "towards a neighbouring Si", "isotope": "17O", "quadrupole_coupling_size_MHz": 2.92, "highest_NQR_line_MHz": 0.864}, "O8": {"Vzz_1e21_V_per_m2": 4.64, "asymmetry": 0.45, "Vzz_axis": "towards a neighbouring Si", "isotope": "17O", "quadrupole_coupling_size_MHz": 2.87, "highest_NQR_line_MHz": 0.831}, "O9": {"Vzz_1e21_V_per_m2": 5.22, "asymmetry": 0.54, "Vzz_axis": "towards a neighbouring Si", "isotope": "17O", "quadrupole_coupling_size_MHz": 3.23, "highest_NQR_line_MHz": 0.923}, "O10": {"Vzz_1e21_V_per_m2": 4.51, "asymmetry": 0.22, "Vzz_axis": "towards a neighbouring Si", "isotope": "17O", "quadrupole_coupling_size_MHz": 2.79, "highest_NQR_line_MHz": 0.83}, "O11": {"Vzz_1e21_V_per_m2": 4.59, "asymmetry": 0.45, "Vzz_axis": "towards a neighbouring Si", "isotope": "17O", "quadrupole_coupling_size_MHz": 2.84, "highest_NQR_line_MHz": 0.822}, "O12": {"Vzz_1e21_V_per_m2": 5.33, "asymmetry": 0.6, "Vzz_axis": "towards a neighbouring Si", "isotope": "17O", "quadrupole_coupling_size_MHz": 3.3, "highest_NQR_line_MHz": 0.933}, "O13": {"Vzz_1e21_V_per_m2": 4.45, "asymmetry": 0.17, "Vzz_axis": "towards a neighbouring Si", "isotope": "17O", "quadrupole_coupling_size_MHz": 2.75, "highest_NQR_line_MHz": 0.821}}}, "ground_state": {"method": "r²SCAN", "program": "dft", "energy_above_hull_meV_per_atom": 0, "magnetic_order": "ferrimagnetic", "kind_of_order_is_decided_in_this_method": false}, "notes_on_the_results": {"notes": ["In 10²¹ V/m², Vzz comes out as +15.7 (asymmetry 0.64) at Yb1, +17.0 (asymmetry 0.88) at Yb2 and +8.44 (asymmetry 0.53) at Yb3. That isn't given as a value, since the f shell may be partly filled, and this calculation can't be relied on for which of its orbitals are filled.", "By Löwdin's projections, O2's p orbital along the axis of Vzz holds 1.62 electrons, and the two across it 1.74 each on average; O3's p orbital along the axis of Vzz holds 1.59 electrons, and the two across it 1.79 each on average; O4's p orbital along the axis of Vzz holds 1.59 electrons, and the two across it 1.81 each on average. These counts move charge from anions to cations, so they compare only between sites with like neighbours, and to about 0.03 electron. In our tests such counts followed large changes of a gradient, but not always those of about 10%.", "Where the asymmetry is near 1, Vzz's sign and axis say little.", "The remaining notes are on the crystal's structure and ground state.", "The magnetic order is undecided, since the lowest states are too close to rank with confidence.", "The ground state's band edges weren't searched for again with spin–orbit coupling, so its gap with that may be too wide."]}, "run_times": {"this_property": ["r²SCAN single point with electric field gradients, with its SCF unconverged, 2 runs (76 atoms, 40 k-points, spin-polarised): 22 to 49 min each on 16 vCPUs (Intel Xeon).", "r²SCAN single point with electric field gradients (76 atoms, 40 k-points, spin-polarised): 38 min on 32 vCPUs (Intel Xeon).", "r²SCAN single point, with its SCF unconverged (76 atoms, 40 k-points, spin-polarised): 10 min on 16 vCPUs (AMD EPYC).", "r²SCAN single point (76 atoms, 40 k-points, spin-polarised): 32 min on 32 vCPUs (AMD EPYC).", "Together these used 59 vCPU-hours."]}}